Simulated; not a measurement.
{"title": "The resistivity that dilute Ag adds to Mo", "method": "Plane-wave PAW DFT in our DFT code, at 570 eV with a Fermi–Dirac smearing of 0.1 eV. In a small cell of 64 sites, r²SCAN relaxed each defect from one or more shaken starts with no symmetry, and the lowest end was searched for lower electronic and magnetic states in each functional but LAK, which is run without spin, and only where r²SCAN finds no moment. A moment that gains under 0.01 eV is dropped. That form, and up to two within 0.2 eV of it, were then relaxed with their symmetry held in a large cell of 216 sites at the crystal's own lattice, which chose between them. The resistivity is that of a lone defect in the infinite metal, to all orders in the large cell's self-consistent potential (on 4×4×4 k-points), and is averaged over its equivalent sites and orientations. One at.% is one defect for each 100 of the crystal's atoms. PBEsol, RPBE and LAK take the same structure, scaled to their own volume of the crystal. It's the cold, dilute limit, with no phonons, clusters or Kondo effect, and with no spin–orbit coupling unless that is named.", "our tests": "In our r²SCAN tests on about ten symmetric defects in six good metals, a denser mesh or a smearing of 0.04 eV changed the resistivity by at most 2%, and a cell of half the size by at most 4% (or 5% for one very weak scatterer). On 28 impurities' places, about twice as many fresh starts of the same kinds found nothing lower by more than about 0.01 eV, but other kinds of start often did. The functionals' spread is no bound on the error. Where H, B, C, N, O, F, P, S, Cl or Ar stands for a host atom, it was also searched from farther off that site. That found a lower form or pair at about one site in five, as their records say. Other guests had that search only in a few roomy hosts. About 600 of the searched sites also had a wider search in VASP, which led to a still lower form or pair at about 4% of them, so some of the rest probably have one too.", "lab check": "This method passed its lab check on elemental metals. The main method differed from the measured residual resistivities of 67 solutes and vacancies, in 12 elemental metals, by 30% on average, where our limit for passing is 35%. The 6 vacancies were off by a factor of 1.6 on average (5 too high), and the 12 solutes in cobalt by a factor of 1.6 on average (11 too low). The worst was a magnetic solute, too low by a factor of 4.9 in r²SCAN, but within a quarter in three other functionals. The main method differed from 6 less certain values, among them Ru's only two, by a factor of 2.3 on average. We found no measurement for Rh, Ir or a compound.", "host": {"formula": "Mo", "structure": "bcc", "space group": "Im-3m (229)", "a, b and c in r²SCAN, Å": [3.151, 3.151, 3.151]}, "defects": [{"defect": "Ag on the Mo site", "the added resistivity in the dilute limit, in µΩ·cm per at.%, as a mean over directions": {"r²SCAN": 6.1, "PBEsol": 6.0, "RPBE": 6.08, "LAK": 6.26}, "the methods' range, as % of their mean": 4, "that resistivity from the small cell, in r²SCAN": {"relaxed": 5.9, "with the host's atoms left on their sites": 5.36}, "the relaxed defect, in r²SCAN": {"nearest atoms' distances from it, Å (and those of their sites in the perfect crystal)": ["8 Mo at 2.79 (2.73)", "6 Mo at 3.11 (3.15)"], "largest move of a host atom, Å": 0.06, "swelling of the crystal at a fixed number of sites, Å³, from the stress": 1.2, "Bader charge, e": -0.61}, "search": {"starts": 1}}], "series": ["The resistivity of Ag in place of an atom in conductors for wiring", "The resistivity of foreign atoms on the Mo site of Mo"], "structures, in r²SCAN": {"crystal": {"primitive vectors, Å": [[-1.5755, 1.5755, 1.5755], [1.5755, -1.5755, 1.5755], [1.5755, 1.5755, -1.5755]], "atoms, Å": ["Mo 0 0 0"], "supercell, in primitive vectors": [[6, 0, 0], [0, 6, 0], [0, 0, 6]]}, "Ag on the Mo site": {"place in the crystal, Å": [0.0, 0.0, 0.0], "nearest atoms, from there": ["Ag 0 0 0", "Mo 1.612 1.612 -1.612", "Mo -1.612 -1.612 1.612", "Mo 1.612 -1.612 1.612", "Mo -1.612 1.612 -1.612", "Mo -1.612 1.612 1.612", "Mo 1.612 1.612 1.612", "Mo 1.612 -1.612 -1.612", "Mo -1.612 -1.612 -1.612", "Mo 3.11 0 0", "Mo -3.11 0 0", "Mo 0 3.11 0", "Mo 0 0 3.11", "Mo 0 -3.11 0", "Mo 0 0 -3.11", "Mo 0 -3.157 3.157", "Mo 0 3.157 -3.157", "Mo -3.157 0 3.157", "Mo 3.157 3.157 0", "Mo 3.157 0 3.157", "Mo -3.157 3.157 0", "Mo 0 3.157 3.157", "Mo 0 -3.157 -3.157", "Mo 3.157 0 -3.157", "Mo 3.157 -3.157 0", "Mo -3.157 0 -3.157", "Mo -3.157 -3.157 0"]}}, "run_times": ["r²SCAN relaxation of the perfect crystal in our DFT code (1 atoms): 5 s on 8 vCPUs (AMD EPYC).", "r²SCAN relaxations from several starts, without symmetry, in our DFT code (64 atoms): 607 s on 16 vCPUs (AMD EPYC).", "r²SCAN search for lower electronic states in our DFT code (64 atoms): 1,088 s on 16 vCPUs (Intel Xeon).", "PBEsol stresses of the perfect crystal, for its volume, in our DFT code (1 atoms): 10 s on 8 vCPUs (AMD EPYC).", "PBEsol search for lower electronic states in our DFT code (64 atoms): 319 s on 16 vCPUs (AMD EPYC).", "RPBE stresses of the perfect crystal, for its volume, in our DFT code (1 atoms): 6 s on 8 vCPUs (AMD EPYC).", "RPBE search for lower electronic states in our DFT code (64 atoms): 408 s on 16 vCPUs (AMD EPYC).", "r²SCAN relaxation in our DFT code (216 atoms): 133 s on 16 vCPUs (AMD EPYC).", "r²SCAN residual resistivity in our DFT code, 3 runs (64 to 216 atoms): 36 to 918 s each on 16 vCPUs (AMD EPYC).", "PBEsol residual resistivity in our DFT code (216 atoms): 387 s on 16 vCPUs (AMD EPYC).", "RPBE residual resistivity in our DFT code (216 atoms): 561 s on 16 vCPUs (Intel Xeon).", "LAK stresses of the perfect crystal, for its volume, in our DFT code (1 atoms): 7 s on 8 vCPUs (AMD EPYC).", "LAK residual resistivity in our DFT code (216 atoms): 404 s on 16 vCPUs (AMD EPYC).", "r²SCAN single point on the perfect supercell in our DFT code, 2 runs (64 to 216 atoms): 11 to 58 s each on 16 vCPUs (AMD EPYC).", "PBEsol single point on the perfect supercell in our DFT code (216 atoms): 51 s on 16 vCPUs (AMD EPYC).", "RPBE single point on the perfect supercell in our DFT code (216 atoms): 58 s on 16 vCPUs (AMD EPYC).", "r²SCAN stresses of the perfect crystal, for its volume, in our DFT code (1 atoms): 6 s on 8 vCPUs (AMD EPYC)."]}